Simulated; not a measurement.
{"formula": "CuGaTeS", "space_group": "Cc", "property": "Seebeck coefficient against doping and temperature", "of": {"carriers": "holes"}, "method": {"name": "Boltzmann equation at a constant relaxation time, on r²SCAN's bands with spin–orbit coupling", "program": "The DFT code and BoltzTraP2 26.3.1", "known_error": "In our tests on 18 doped crystals with gaps under 1 eV in r²SCAN, it missed 76 measured coefficients by 24 μV/K in the median, and nine in ten by under 100."}, "notes": ["BoltzTraP2 interpolated the bands from 346 k-points that symmetry leaves distinct, and misses further points near the edges by about 2 meV.", "Each mass is that of one parabolic band with as many holes and the same conductivity or Seebeck coefficient. Those are of the holes alone, and count the undoped crystal's own among them.", "The values without an axis are for grains of all orientations side by side. In so low a symmetry the axes are the conductivity's principal ones, which are found anew at each doping and temperature.", "While one sign of carrier conducts, the coefficient depends on how the relaxation time changes with energy, and not on its length. The second set of values has scattering in proportion to the density of states, which in doped crystals missed measurements by more, nearly always falling short, and sometimes had the wrong sign.", "Doping only moves the Fermi level in the static crystal's bands, which is crude at 10²¹ per cm³. Phonon drag and polarons are left out, and whether the crystal can be so doped or so heated isn't calculated.", "The remaining notes are on the crystal's structure and ground state.", "r²SCAN puts Cu's and Ag's filled d levels too high, so such a compound's gap is typically 0.6 to 1.1 eV too narrow, and can close."], "caution": "Some of these results are doubtful; see the notes after them.", "values": {"net_doping_per_cm3": [1e+18, 1e+19, 1e+20, 1e+21], "seebeck_coefficient_microvolt_per_K": {"300 K": [420, 235, 111, 60], "600 K": [575, 382, 216, 113], "900 K": [597, 480, 296, 152]}, "seebeck_coefficient_with_scattering_by_density_of_states_microvolt_per_K": {"300 K": [329, 145, 31, 6], "600 K": [450, 257, 93, 21], "900 K": [-14, 329, 157, 42]}, "seebeck_coefficient_by_axis_microvolt_per_K": {"best conducting": {"300 K": [409, 223, 92, 51], "600 K": [547, 353, 187, 98], "900 K": [596, 449, 266, 138]}, "second": {"300 K": [440, 256, 127, 57], "600 K": [596, 402, 229, 110], "900 K": [602, 491, 304, 170]}, "third": {"300 K": [436, 254, 140, 74], "600 K": [625, 431, 262, 133], "900 K": [594, 526, 338, 151]}}, "conductivity_over_relaxation_time_1e18_per_ohm_m_s": {"300 K": [0.054, 0.51, 3.9, 28], "600 K": [0.039, 0.38, 3.4, 26], "900 K": [0.033, 0.31, 2.9, 24]}, "conductivity_over_relaxation_time_by_axis_1e18_per_ohm_m_s": {"best conducting": {"300 K": [0.1, 0.94, 6.3, 31], "600 K": [0.062, 0.61, 5.0, 30], "900 K": [0.045, 0.43, 3.9, 27]}, "second": {"300 K": [0.037, 0.36, 3.3, 27], "600 K": [0.032, 0.32, 3.1, 25], "900 K": [0.03, 0.28, 2.7, 23]}, "third": {"300 K": [0.024, 0.23, 2.1, 25], "600 K": [0.022, 0.22, 2.2, 24], "900 K": [0.025, 0.23, 2.3, 23]}}, "undoped_seebeck_coefficient_microvolt_per_K": {"600 K": -485, "900 K": -340}, "undoped_seebeck_coefficient_with_scattering_by_density_of_states_microvolt_per_K": {"600 K": -745, "900 K": -494}, "undoped_seebeck_coefficient_by_axis_microvolt_per_K": {"best conducting": {"600 K": -557, "900 K": -429}, "second": {"600 K": -373, "900 K": -358}, "third": {"600 K": -524, "900 K": -219}}, "undoped_conductivity_over_relaxation_time_1e18_per_ohm_m_s": {"600 K": 0.00053, "900 K": 0.019}, "undoped_conductivity_over_relaxation_time_by_axis_1e18_per_ohm_m_s": {"best conducting": {"600 K": 0.00057, "900 K": 0.021}, "second": {"600 K": 0.00053, "900 K": 0.018}, "third": {"600 K": 0.00049, "900 K": 0.018}}, "undoped_carriers_of_each_sign_per_cm3": {"600 K": 2500000000000000.0, "900 K": 1.2e+17}, "fermi_level_below_the_valence_band_top_eV": {"300 K": [-0.06, 0.01, 0.11, 0.29], "600 K": [-0.2, -0.07, 0.06, 0.26], "900 K": [-0.37, -0.19, -0.01, 0.23]}, "conductivity_mass_in_electron_masses": {"300 K": [0.52, 0.55, 0.72, 1.0], "600 K": [0.72, 0.73, 0.82, 1.1], "900 K": [0.91, 0.91, 0.96, 1.2]}, "seebeck_mass_in_electron_masses": {"300 K": [0.56, 0.6, 0.88, 2.0], "600 K": [0.94, 0.97, 1.2, 2.1], "900 K": [1.4, 1.4, 1.5, 2.1]}, "highest_power_factor_over_relaxation_time_1e10_W_per_m_K2_s": {"300 K": 9.9, "600 K": 34, "900 K": 56}, "doping_at_that_power_factor_per_cm3": {"300 K": 1e+21, "600 K": 1e+21, "900 K": 1e+21}, "seebeck_coefficient_at_that_power_factor_microvolt_per_K": {"300 K": 60, "600 K": 113, "900 K": 152}, "with_a_coefficient_of_at_least_100_microvolt_per_K": {"highest_power_factor_over_relaxation_time_1e10_W_per_m_K2_s": {"300 K": 5.2}, "doping_at_that_power_factor_per_cm3": {"300 K": 1e+20}, "seebeck_coefficient_at_that_power_factor_microvolt_per_K": {"300 K": 100}}, "gap_of_these_bands_eV": 0.89}, "structure": {"cell": {"a": 8.021, "b": 8.025, "c": 6.854, "beta": 124.91}, "sites": [["Cu", "4a", 0, 0.1517, 0], ["Ga", "4a", 0.0433, 0.3916, 0.4996], ["Te", "4a", 0.1456, 0.1189, 0.7502], ["S", "4a", 0.1524, 0.3752, 0.2495]], "relaxed_in": "r²SCAN", "starting_structure": "a calculated one from the Open Quantum Materials Database"}, "ground_state": {"method": "r²SCAN", "program": "dft", "energy_above_hull_meV_per_atom": 40, "magnetic_order": "none"}, "notes_on_the_results": {"notes": ["The undoped crystal's own electrons and holes change the coefficient by 10 μV/K or more up to 10¹⁸ per cm³ at 900 K, and the second set's often at heavier doping and lower temperature too. Those values hang on the gap, and on giving electrons and holes the same relaxation time. r²SCAN usually makes a gap too narrow. HSE06 gives these bands a gap of 1.55 eV.", "The bands have a gap of 0.89 eV, against a gap of 0.92 eV without spin–orbit coupling.", "Within 0.3 eV of their top, the valence bands have maxima at Γ (one valley) and at Γ (one valley, 0.15 eV lower).", "The undoped values hang on the gap, and the coefficient above all on the assumption that electrons and holes have the same relaxation time. At 600 K they hold only for a perfect crystal, since a real one's defects can outnumber so few carriers. At 300 K the gap is too wide for the sums to give them.", "The highest power factor is sought among the dopings of 10¹⁷ to 10²¹ per cm³ that give the coefficient the carriers' own sign, and leave the Fermi level within 0.5 eV of the gap. At 300, 600 and 900 K it is still rising at one of those limits. At 300 K its coefficient is under 100 μV/K in size, so the carriers' own conduction of heat would leave a poor thermoelectric."]}, "run_times": {"this_property": ["r²SCAN+SOC single point with band energies, 4 runs (8 atoms, 5×5×5 k-mesh): from 21 s (bands at 42 k-points) to 44 s (bands at 167 k-points) on 16 vCPUs (AMD EPYC), summing to 2.1 min.", "BoltzTraP2, band interpolation and Boltzmann transport (8 atoms, 16 bands, 346 irreducible k-points): 29 s on 4 vCPUs (AMD EPYC).", "BoltzTraP2, band interpolation and search for valleys (8 atoms, 16 bands, 346 irreducible k-points): 25 s on 4 vCPUs (AMD EPYC).", "Together these used 37 vCPU-minutes."]}}